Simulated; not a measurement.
{"formula": "Zr2BeP", "space_group": "P2_1/m", "property": "plasma frequency and Fermi velocity", "method": {"name": "r²SCAN", "program": "The DFT code and BoltzTraP2 26.3.1", "known_error": "In our tests on 28 metals, its plasma frequencies missed the measured ones by 13% in the median and were mostly too high, most of all in the magnets Fe and FeSn, at 1.7 and 2.6 times the measured."}, "notes": ["BoltzTraP2 interpolated the bands from 1162 irreducible k-points. The sums over the Fermi surface are at 300 K, without spin–orbit coupling. The plasma frequency is Drude's, unscreened. All electrons are taken to have one mean free path λ, which isn't calculated. Correlations that make electrons heavier are left out."], "structure": {"cell": {"a": 5.191, "b": 3.554, "c": 7.41, "beta": 110.07}, "sites": [["Zr", "2e", 0.2187, 0.25, 0.4273], ["Zr", "2e", 0.7194, 0.25, 0.9271], ["Be", "2e", 0.643, 0.25, 0.2833], ["P", "2e", 0.1519, 0.25, 0.7837]], "relaxed_in": "r²SCAN", "starting_structure": "a calculated one from the Open Quantum Materials Database"}, "values": {"plasma_frequency_eV": 3.73, "rms_fermi_velocity_1e5_m_per_s": 4.24, "resistivity_times_mean_free_path_1e-16_ohm_m2": 16.1, "lowest_plasma_frequency_eV": 2.69, "highest_plasma_frequency_eV": 4.91, "resistivity_times_mean_free_path_along_best_axis_1e-16_ohm_m2": 9.76, "resistivity_times_mean_free_path_along_worst_axis_1e-16_ohm_m2": 28.0}, "ground_state": {"method": "r²SCAN", "program": "dft", "energy_above_hull_meV_per_atom": 0, "magnetic_order": "none"}, "notes_on_the_results": {"notes": ["The plasma frequency is 4.91 eV along b, 3.23 at 11° from a and 2.69 at 11° from the normal to the ab plane, with a root mean square of 3.73. On their own k-mesh, these sums have 0.47 states per eV and atom at the Fermi level.", "The resistivity times λ is 9.76 × 10⁻¹⁶ Ω m² along b, 20.8 at 15° from a and 28.0 at 15° from the normal to the ab plane, with a harmonic mean of 16.1."]}, "run_times": {"this_property": ["r²SCAN single point with band energies, 5 runs (8 atoms, 336 k-points): from 8 s (bands at 162 k-points) to 14 s (bands at 1,162 k-points) on 16 vCPUs (Intel Xeon), summing to 53 s.", "BoltzTraP2, band interpolation and Boltzmann transport, 3 runs (8 atoms, 5 bands): from 3 s (162 irreducible k-points) to 7 s (1,162 irreducible k-points) on 4 vCPUs (AMD EPYC), summing to 13 s.", "Together these used 15 vCPU-minutes."]}}